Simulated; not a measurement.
{"material": "amorphous Y₂O₃ on GaAs", "family": "amorphous insulators on silicon, germanium and other cubic channels", "design": {"channel": "GaAs", "host": "Y", "guest": null, "share": 0.2, "nitrogen": 0}, "what": "one periodic stack of amorphous Y₂O₃ and GaAs(001), with two interfaces", "formula": "Ga48Y50As40O87", "method": "A stack is periodic, with two abrupt interfaces on GaAs(001), and has no native oxide, interlayer, hydrogen or fixed charge. Both of the channel's faces end in Ga. The insulator has just enough extra anions to take the electrons of the faces' cut bonds. The insulator was melted and quenched between the faces by the learned potential PET-MAD, with every mass set to 25 u, under restraints that keep the channel whole, its back bonds free of anions, the anions apart and the film unpolarised. Then r²SCAN relaxed it for up to about eight steps at one k-point, with the channel's inner planes held, and lined up the two sides by the potentials at their atoms. The insulator's edges are medians over 6 cells of the glass alone, which PET-MAD quenched and r²SCAN relaxed. They are from PBE0 with 1/ε∞ of exact exchange, in one snapshot of PET-MAD's zero-point and 300 K vibrations. The channel's edges are HSE06's at r²SCAN's lattice, with the valence edge raised as spin–orbit coupling raises r²SCAN's. The code is our DFT code, but for the channel's lattice and spin–orbit shift and the glass's ε∞, which are VASP's.", "check_against_measurements": {"summary": "This method failed its check, against internal photoemission from one group on 12 channels and photoemission from seven groups on silicon. Between channels, a change in the insulator's conduction edge over the channel's valence edge was 0.68 eV off (root mean square), where 0.5 was allowed and predicting no change gives 0.70. A change of insulator was 0.69 eV off for electrons, against 0.64, and 0.87 for holes, against 0.92. Without silica, both were about twice as far off as predicting no change. Against internal photoemission, the conduction edges of insulators other than silica lay 0.5 eV too low on silicon, on average, and 0.5 eV too high on germanium. Barriers for holes were 0.7 eV too high on average, and Al₂O₃'s and HfO₂'s on silicon 0.9 to 2.3 eV too high. Nine of the alloy channels weren't compared, SiGe among them. The channel's gap, which the barrier for electrons subtracts, is unchecked, as are the density, the permittivity and the bonds.", "properties": {}}, "caveats": ["The potential feels no long-range field, and it sets where the ions near the interface end up, and so the interface's dipole. Melting eight pairs again in r²SCAN moved their mean barriers by up to 0.7 eV, and the standard errors leave that out.", "A stack has a gap if r²SCAN gives it over 0.3 eV at its one k-point. The others are averaged in, and the mean is unsound if they are the majority.", "By our own rule, a cell is partly crystallised if its cations' strongest Bragg peak is over half a perfect crystal's. Glassy ones have 0.15 to 0.4 of it, and some lie between.", "The hybrid's gaps of these glasses can miss those of real films by about 2 eV either way. Silica's is 9.9 eV against a measured 8.9 (Afanas'ev and Stesmans, 2000)."], "this_stack": {"electron_barrier_ev": 1.656, "hole_barrier_ev": 2.576, "r2scan_gap_at_one_k_point_ev": 1.836}, "mean_of_all_stacks": {"electron_barrier_ev": 1.771, "hole_barrier_ev": 2.461, "percent_with_a_gap": 100.0}, "partly_crystallised": false, "strongest_bragg_peak_of_the_cations": 0.422, "mean_atom_of_the_channel_faces": {"bonds_to_insulator_anions": 2.0, "bonds_to_insulator_cations": 0.062, "bonds_along_the_face": 0.0, "share_with_under_four_bonds": 0.0}, "largest_force_left_ev_angstrom": 0.586, "quench_ps": 13.8, "structure_from_learned_potential": {"lattice_angstrom": [[11.336, 0.0, 0.0], [0.0, 11.336, 0.0], [0.0, 0.0, 32.172]], "sites_fractional": [["Ga", 0.9558, 0.9923, 0.4363], ["Ga", 0.28, 0.26, 0.444], ["Ga", 0.0608, 0.5226, 0.4444], ["Ga", 0.2204, 0.7679, 0.4368], ["Ga", 0.5314, 0.021, 0.4488], ["Ga", 0.7436, 0.2334, 0.4396], ["Ga", 0.4719, 0.5079, 0.4431], ["Ga", 0.7726, 0.7487, 0.4404], ["As", 0.138, 0.3696, 0.3988], ["As", 0.3862, 0.1189, 0.4011], ["As", 0.1067, 0.8898, 0.3931], ["As", 0.3683, 0.6428, 0.3968], ["As", 0.6258, 0.3883, 0.4023], ["As", 0.866, 0.1313, 0.3909], ["As", 0.6278, 0.8715, 0.4006], ["As", 0.8949, 0.6167, 0.3993], ["Ga", 0.0043, 0.2551, 0.352], ["Ga", 0.2539, 0.0037, 0.3534], ["Ga", 0.9993, 0.7482, 0.3511], ["Ga", 0.2542, 0.5036, 0.3528], ["Ga", 0.5035, 0.2545, 0.3554], ["Ga", 0.7428, 0.9939, 0.3517], ["Ga", 0.503, 0.7548, 0.3532], ["Ga", 0.7542, 0.5007, 0.3545], ["As", 0.125, 0.125, 0.3083], ["As", 0.375, 0.375, 0.3083], ["As", 0.125, 0.625, 0.3083], ["As", 0.375, 0.875, 0.3083], ["As", 0.625, 0.125, 0.3083], ["As", 0.875, 0.375, 0.3083], ["As", 0.625, 0.625, 0.3083], ["As", 0.875, 0.875, 0.3083], ["Ga", 0.0, 0.0, 0.2643], ["Ga", 0.25, 0.25, 0.2643], ["Ga", 0.0, 0.5, 0.2643], ["Ga", 0.25, 0.75, 0.2643], ["Ga", 0.5, 0.0, 0.2643], ["Ga", 0.75, 0.25, 0.2643], ["Ga", 0.5, 0.5, 0.2643], ["Ga", 0.75, 0.75, 0.2643], ["As", 0.125, 0.375, 0.2202], ["As", 0.375, 0.125, 0.2202], ["As", 0.125, 0.875, 0.2202], ["As", 0.375, 0.625, 0.2202], ["As", 0.625, 0.375, 0.2202], ["As", 0.875, 0.125, 0.2202], ["As", 0.625, 0.875, 0.2202], ["As", 0.875, 0.625, 0.2202], ["Ga", 0.0, 0.25, 0.1762], ["Ga", 0.25, 0.0, 0.1762], ["Ga", 0.0, 0.75, 0.1762], ["Ga", 0.25, 0.5, 0.1762], ["Ga", 0.5, 0.25, 0.1762], ["Ga", 0.75, 0.0, 0.1762], ["Ga", 0.5, 0.75, 0.1762], ["Ga", 0.75, 0.5, 0.1762], ["As", 0.125, 0.125, 0.1321], ["As", 0.375, 0.375, 0.1321], ["As", 0.125, 0.625, 0.1321], ["As", 0.375, 0.875, 0.1321], ["As", 0.625, 0.125, 0.1321], ["As", 0.875, 0.375, 0.1321], ["As", 0.625, 0.625, 0.1321], ["As", 0.875, 0.875, 0.1321], ["Ga", 0.9961, 0.0045, 0.0845], ["Ga", 0.2546, 0.2472, 0.087], ["Ga", 0.0034, 0.4984, 0.0874], ["Ga", 0.2508, 0.7485, 0.0854], ["Ga", 0.4976, 0.9995, 0.0867], ["Ga", 0.7521, 0.2509, 0.0867], ["Ga", 0.4992, 0.5018, 0.0897], ["Ga", 0.7453, 0.7549, 0.0886], ["As", 0.131, 0.3708, 0.0402], ["As", 0.383, 0.1291, 0.0404], ["As", 0.137, 0.8853, 0.0397], ["As", 0.3785, 0.6113, 0.0406], ["As", 0.6326, 0.3914, 0.0462], ["As", 0.8627, 0.1282, 0.0369], ["As", 0.6135, 0.8676, 0.0415], ["As", 0.8818, 0.6381, 0.0461], ["Ga", 0.0224, 0.23, 0.9952], ["Ga", 0.2395, 0.0321, 0.992], ["Ga", 0.9807, 0.7895, 0.0013], ["Ga", 0.2942, 0.4576, 0.9942], ["Ga", 0.5157, 0.2689, 0.0016], ["Ga", 0.7389, 0.9799, 0.9931], ["Ga", 0.5176, 0.7099, 0.9942], ["Ga", 0.7411, 0.5323, 0.0021], ["Y", 0.0589, 0.7432, 0.7692], ["O", 0.6616, 0.9325, 0.9436], ["O", 0.1757, 0.6274, 0.7302], ["Y", 0.472, 0.9081, 0.918], ["O", 0.7227, 0.6515, 0.4824], ["O", 0.2498, 0.5169, 0.5499], ["O", 0.8722, 0.6819, 0.796], ["Y", 0.737, 0.9298, 0.5206], ["O", 0.1453, 0.3326, 0.823], ["Y", 0.904, 0.8573, 0.6829], ["O", 0.1385, 0.7417, 0.5574], ["Y", 0.9671, 0.0228, 0.9206], ["Y", 0.8099, 0.486, 0.4978], ["O", 0.917, 0.2168, 0.6519], ["O", 0.2444, 0.8535, 0.486], ["O", 0.2334, 0.2368, 0.4996], ["Y", 0.0671, 0.9011, 0.5212], ["O", 0.0126, 0.454, 0.4947], ["O", 0.4396, 0.7286, 0.9438], ["Y", 0.5946, 0.5496, 0.8696], ["O", 0.2113, 0.6894, 0.6477], ["Y", 0.3166, 0.7542, 0.7057], ["Y", 0.5865, 0.5982, 0.5471], ["O", 0.0813, 0.125, 0.8769], ["O", 0.0538, 0.5063, 0.8923], ["O", 0.0602, 0.4746, 0.6156], ["Y", 0.1741, 0.0168, 0.7481], ["O", 0.536, 0.2635, 0.789], ["Y", 0.9311, 0.3024, 0.7161], ["Y", 0.6702, 0.2306, 0.5334], ["O", 0.1623, 0.0054, 0.5684], ["O", 0.4276, 0.6091, 0.6741], ["O", 0.3314, 0.1603, 0.727], ["O", 0.3911, 0.3722, 0.4577], ["O", 0.4887, 0.974, 0.5004], ["O", 0.227, 0.9313, 0.6822], ["Y", 0.8151, 0.7338, 0.5924], ["Y", 0.0178, 0.5209, 0.9557], ["Y", 0.3238, 0.6326, 0.8999], ["Y", 0.5772, 0.2591, 0.7214], ["Y", 0.4792, 0.2895, 0.9085], ["O", 0.645, 0.4222, 0.5214], ["O", 0.2422, 0.8437, 0.7684], ["O", 0.4232, 0.9859, 0.5983], ["O", 0.5693, 0.1358, 0.6624], ["Y", 0.5442, 0.8312, 0.6098], ["O", 0.9455, 0.6865, 0.7163], ["Y", 0.079, 0.1419, 0.6159], ["Y", 0.7534, 0.0809, 0.636], ["O", 0.6284, 0.4488, 0.7289], ["Y", 0.3793, 0.0408, 0.6634], ["O", 0.8821, 0.9053, 0.9751], ["O", 0.998, 0.9799, 0.6401], ["O", 0.9087, 0.4182, 0.7767], ["O", 0.9948, 0.2572, 0.5686], ["O", 0.5814, 0.8575, 0.8591], ["Y", 0.5987, 0.5383, 0.6674], ["Y", 0.7891, 0.7654, 0.931], ["Y", 0.8046, 0.568, 0.7421], ["O", 0.432, 0.6354, 0.8342], ["O", 0.264, 0.1989, 0.6384], ["O", 0.857, 0.8808, 0.4614], ["O", 0.8794, 0.3507, 0.8586], ["Y", 0.2859, 0.3187, 0.6937], ["O", 0.4677, 0.2181, 0.5485], ["Y", 0.0279, 0.2472, 0.5049], ["O", 0.3215, 0.8506, 0.8739], ["Y", 0.335, 0.5731, 0.6147], ["O", 0.6156, 0.2505, 0.9567], ["O", 0.3126, 0.0019, 0.9433], ["O", 0.8975, 0.8568, 0.5479], ["Y", 0.5105, 0.2739, 0.6148], ["O", 0.4179, 0.7048, 0.5753], ["Y", 0.6896, 0.0414, 0.8754], ["O", 0.8198, 0.1265, 0.9177], ["O", 0.0119, 0.158, 0.7597], ["Y", 0.1319, 0.8456, 0.6195], ["Y", 0.1529, 0.4696, 0.7723], ["Y", 0.2697, 0.0551, 0.8754], ["O", 0.2197, 0.5168, 0.9479], ["O", 0.3885, 0.3393, 0.9729], ["O", 0.8287, 0.2831, 0.4868], ["O", 0.69, 0.6805, 0.7045], ["O", 0.4744, 0.7391, 0.7544], ["O", 0.4351, 0.4834, 0.8992], ["Y", 0.3016, 0.6926, 0.5204], ["Y", 0.4058, 0.8196, 0.814], ["O", 0.9732, 0.7323, 0.6327], ["Y", 0.0534, 0.5795, 0.6742], ["O", 0.7686, 0.6447, 0.8786], ["O", 0.7592, 0.226, 0.741], ["O", 0.7, 0.2904, 0.6029], ["O", 0.4733, 0.8729, 0.6759], ["Y", 0.3468, 0.2447, 0.8006], ["O", 0.6538, 0.1228, 0.4692], ["O", 0.5008, 0.0875, 0.8864], ["O", 0.0974, 0.0979, 0.9722], ["O", 0.8248, 0.4746, 0.9583], ["O", 0.9921, 0.921, 0.7452], ["O", 0.6571, 0.525, 0.8063], ["O", 0.0162, 0.0612, 0.4836], ["O", 0.2736, 0.0674, 0.808], ["O", 0.6494, 0.6314, 0.6114], ["O", 0.0056, 0.3141, 0.9456], ["Y", 0.8807, 0.3792, 0.6143], ["O", 0.1104, 0.3912, 0.7087], ["O", 0.4662, 0.4498, 0.5864], ["O", 0.6415, 0.3563, 0.8754], ["O", 0.7251, 0.0693, 0.5655], ["O", 0.6498, 0.7919, 0.5521], ["O", 0.3386, 0.413, 0.7609], ["O", 0.9749, 0.7096, 0.9509], ["O", 0.3144, 0.2472, 0.8742], ["Y", 0.1469, 0.336, 0.8927], ["Y", 0.7926, 0.3154, 0.9211], ["Y", 0.9861, 0.2186, 0.8236], ["Y", 0.6204, 0.8471, 0.7189], ["Y", 0.9298, 0.539, 0.8414], ["Y", 0.7511, 0.7925, 0.8291], ["O", 0.6604, 0.6525, 0.9736], ["O", 0.0951, 0.6037, 0.8142], ["Y", 0.4917, 0.5472, 0.7692], ["Y", 0.061, 0.5591, 0.5571], ["O", 0.448, 0.5706, 0.4966], ["O", 0.8662, 0.4625, 0.6791], ["Y", 0.8314, 0.0453, 0.7605], ["O", 0.1555, 0.639, 0.4663], ["O", 0.8609, 0.5445, 0.5606], ["O", 0.7008, 0.9075, 0.7786], ["O", 0.7678, 0.9884, 0.7004], ["O", 0.8431, 0.8982, 0.8794], ["Y", 0.3773, 0.386, 0.5264], ["O", 0.7947, 0.1363, 0.8236], ["Y", 0.3591, 0.0532, 0.5408], ["O", 0.4673, 0.3618, 0.6727], ["O", 0.731, 0.8745, 0.6322], ["Y", 0.7169, 0.3236, 0.8085]]}, "structure_after_r2scan": {"lattice_angstrom": [[11.336, 0.0, 0.0], [0.0, 11.336, 0.0], [0.0, 0.0, 32.172]], "sites_fractional": [["Ga", 0.9481, 0.9933, 0.4377], ["Ga", 0.2698, 0.2629, 0.4431], ["Ga", 0.0513, 0.5234, 0.4441], ["Ga", 0.2131, 0.7699, 0.4373], ["Ga", 0.5247, 0.0223, 0.4491], ["Ga", 0.7372, 0.2343, 0.4393], ["Ga", 0.4649, 0.5071, 0.443], ["Ga", 0.7669, 0.7513, 0.4414], ["As", 0.1323, 0.3732, 0.3979], ["As", 0.38, 0.12, 0.4015], ["As", 0.1012, 0.8924, 0.3936], ["As", 0.3638, 0.6453, 0.3971], ["As", 0.6215, 0.3897, 0.4024], ["As", 0.8627, 0.1325, 0.3912], ["As", 0.6234, 0.873, 0.401], ["As", 0.889, 0.6191, 0.3996], ["Ga", 0.0026, 0.254, 0.3521], ["Ga", 0.2519, 0.0026, 0.3537], ["Ga", 0.9981, 0.7478, 0.3515], ["Ga", 0.2531, 0.5043, 0.3529], ["Ga", 0.5016, 0.2536, 0.3557], ["Ga", 0.7418, 0.9932, 0.3521], ["Ga", 0.5015, 0.7538, 0.3533], ["Ga", 0.7524, 0.5001, 0.3547], ["As", 0.125, 0.125, 0.3083], ["As", 0.375, 0.375, 0.3083], ["As", 0.125, 0.625, 0.3083], ["As", 0.375, 0.875, 0.3083], ["As", 0.625, 0.125, 0.3083], ["As", 0.875, 0.375, 0.3083], ["As", 0.625, 0.625, 0.3083], ["As", 0.875, 0.875, 0.3083], ["Ga", 0.0, 0.0, 0.2643], ["Ga", 0.25, 0.25, 0.2643], ["Ga", 0.0, 0.5, 0.2643], ["Ga", 0.25, 0.75, 0.2643], ["Ga", 0.5, 0.0, 0.2643], ["Ga", 0.75, 0.25, 0.2643], ["Ga", 0.5, 0.5, 0.2643], ["Ga", 0.75, 0.75, 0.2643], ["As", 0.125, 0.375, 0.2202], ["As", 0.375, 0.125, 0.2202], ["As", 0.125, 0.875, 0.2202], ["As", 0.375, 0.625, 0.2202], ["As", 0.625, 0.375, 0.2202], ["As", 0.875, 0.125, 0.2202], ["As", 0.625, 0.875, 0.2202], ["As", 0.875, 0.625, 0.2202], ["Ga", 0.0, 0.25, 0.1762], ["Ga", 0.25, 0.0, 0.1762], ["Ga", 0.0, 0.75, 0.1762], ["Ga", 0.25, 0.5, 0.1762], ["Ga", 0.5, 0.25, 0.1762], ["Ga", 0.75, 0.0, 0.1762], ["Ga", 0.5, 0.75, 0.1762], ["Ga", 0.75, 0.5, 0.1762], ["As", 0.125, 0.125, 0.1321], ["As", 0.375, 0.375, 0.1321], ["As", 0.125, 0.625, 0.1321], ["As", 0.375, 0.875, 0.1321], ["As", 0.625, 0.125, 0.1321], ["As", 0.875, 0.375, 0.1321], ["As", 0.625, 0.625, 0.1321], ["As", 0.875, 0.875, 0.1321], ["Ga", 0.999, 0.0021, 0.084], ["Ga", 0.2587, 0.2413, 0.0878], ["Ga", 0.0042, 0.4972, 0.0879], ["Ga", 0.2524, 0.7461, 0.0851], ["Ga", 0.4997, 0.9955, 0.0864], ["Ga", 0.754, 0.2493, 0.0867], ["Ga", 0.5024, 0.4991, 0.09], ["Ga", 0.7454, 0.7542, 0.0885], ["As", 0.1321, 0.3639, 0.0437], ["As", 0.3856, 0.1229, 0.0399], ["As", 0.1398, 0.8826, 0.039], ["As", 0.3794, 0.6061, 0.0422], ["As", 0.6344, 0.3878, 0.0461], ["As", 0.865, 0.1259, 0.0369], ["As", 0.6139, 0.8638, 0.0405], ["As", 0.8817, 0.6361, 0.0469], ["Ga", 0.0288, 0.2264, 0.997], ["Ga", 0.2463, 0.0252, 0.9891], ["Ga", 0.9805, 0.7859, 0.0021], ["Ga", 0.2984, 0.44, 0.0003], ["Ga", 0.5208, 0.2611, 0.0014], ["Ga", 0.7396, 0.9809, 0.9929], ["Ga", 0.5146, 0.7051, 0.9943], ["Ga", 0.7428, 0.5299, 0.0025], ["Y", 0.039, 0.7457, 0.7664], ["O", 0.6629, 0.937, 0.9432], ["O", 0.1634, 0.631, 0.7279], ["Y", 0.4795, 0.8929, 0.9137], ["O", 0.7139, 0.6567, 0.4839], ["O", 0.2374, 0.5165, 0.5501], ["O", 0.8789, 0.6732, 0.7987], ["Y", 0.7174, 0.9288, 0.5221], ["O", 0.1447, 0.3379, 0.8198], ["Y", 0.8614, 0.8448, 0.6837], ["O", 0.1209, 0.7394, 0.5579], ["Y", 0.9794, 0.0111, 0.9233], ["Y", 0.7981, 0.4868, 0.4967], ["O", 0.8938, 0.2165, 0.6532], ["O", 0.2341, 0.8541, 0.4873], ["O", 0.2188, 0.2463, 0.4984], ["Y", 0.0547, 0.9016, 0.5223], ["O", 0.001, 0.4551, 0.4941], ["O", 0.4241, 0.7284, 0.9469], ["Y", 0.6142, 0.5588, 0.8777], ["O", 0.197, 0.6887, 0.6472], ["Y", 0.3016, 0.7625, 0.7027], ["Y", 0.5729, 0.5991, 0.5462], ["O", 0.087, 0.1165, 0.8789], ["O", 0.0911, 0.5127, 0.8931], ["O", 0.044, 0.4734, 0.6161], ["Y", 0.1389, 0.0169, 0.7435], ["O", 0.5218, 0.3096, 0.7924], ["Y", 0.9106, 0.3043, 0.7163], ["Y", 0.6588, 0.2313, 0.5323], ["O", 0.1461, 0.0013, 0.5723], ["O", 0.438, 0.6668, 0.6602], ["O", 0.3585, 0.1837, 0.7263], ["O", 0.387, 0.3693, 0.4567], ["O", 0.4893, 0.9754, 0.5019], ["O", 0.2125, 0.9366, 0.681], ["Y", 0.8034, 0.7315, 0.5903], ["Y", 0.0265, 0.5234, 0.9558], ["Y", 0.3284, 0.5963, 0.9081], ["Y", 0.5546, 0.2728, 0.7222], ["Y", 0.491, 0.2836, 0.9075], ["O", 0.6318, 0.4223, 0.5189], ["O", 0.2112, 0.8491, 0.7648], ["O", 0.4174, 0.9776, 0.6023], ["O", 0.5565, 0.1568, 0.662], ["Y", 0.5296, 0.8162, 0.617], ["O", 0.9276, 0.681, 0.7169], ["Y", 0.0571, 0.1377, 0.6182], ["Y", 0.7359, 0.0776, 0.6365], ["O", 0.6158, 0.4614, 0.7306], ["Y", 0.373, 0.0501, 0.6653], ["O", 0.8796, 0.8996, 0.9764], ["O", 0.9699, 0.9775, 0.6441], ["O", 0.8928, 0.4176, 0.7792], ["O", 0.9808, 0.2563, 0.5701], ["O", 0.6178, 0.7645, 0.8823], ["Y", 0.5903, 0.561, 0.6713], ["Y", 0.783, 0.7629, 0.9313], ["Y", 0.7911, 0.5689, 0.7462], ["O", 0.4036, 0.5977, 0.8397], ["O", 0.2361, 0.1947, 0.6444], ["O", 0.849, 0.883, 0.463], ["O", 0.9293, 0.3435, 0.8661], ["Y", 0.2718, 0.3263, 0.6926], ["O", 0.4531, 0.2168, 0.5514], ["Y", 0.0164, 0.2478, 0.506], ["O", 0.3438, 0.87, 0.8624], ["Y", 0.3268, 0.5773, 0.613], ["O", 0.6199, 0.2394, 0.9563], ["O", 0.3106, 0.9937, 0.9384], ["O", 0.8842, 0.8612, 0.5488], ["Y", 0.5063, 0.2929, 0.6138], ["O", 0.4074, 0.706, 0.5729], ["Y", 0.7089, 0.0454, 0.8784], ["O", 0.8364, 0.1222, 0.9207], ["O", 0.9901, 0.1564, 0.7558], ["Y", 0.1067, 0.8463, 0.6212], ["Y", 0.1447, 0.4776, 0.7702], ["Y", 0.278, 0.0542, 0.8708], ["O", 0.2244, 0.5087, 0.9564], ["O", 0.3894, 0.3261, 0.9745], ["O", 0.8194, 0.2831, 0.4872], ["O", 0.6839, 0.7028, 0.7093], ["O", 0.4425, 0.7175, 0.7589], ["O", 0.4671, 0.4772, 0.9102], ["Y", 0.2871, 0.6904, 0.52], ["Y", 0.3201, 0.7554, 0.8113], ["O", 0.9527, 0.7291, 0.6344], ["Y", 0.0371, 0.5791, 0.6734], ["O", 0.8103, 0.6221, 0.8826], ["O", 0.735, 0.2292, 0.744], ["O", 0.6898, 0.2973, 0.5994], ["O", 0.4608, 0.8929, 0.6875], ["Y", 0.3271, 0.2555, 0.799], ["O", 0.6452, 0.1251, 0.4685], ["O", 0.5152, 0.0745, 0.8824], ["O", 0.1013, 0.0937, 0.9737], ["O", 0.8337, 0.4678, 0.9614], ["O", 0.9648, 0.9195, 0.7457], ["O", 0.6604, 0.5421, 0.8112], ["O", 0.0093, 0.0627, 0.4848], ["O", 0.2202, 0.0935, 0.8029], ["O", 0.6469, 0.6226, 0.612], ["O", 0.0156, 0.3159, 0.9487], ["Y", 0.8649, 0.3812, 0.6143], ["O", 0.0929, 0.3913, 0.7098], ["O", 0.4535, 0.4568, 0.5823], ["O", 0.6631, 0.352, 0.8768], ["O", 0.7106, 0.0707, 0.5665], ["O", 0.6351, 0.7911, 0.5555], ["O", 0.3215, 0.4176, 0.758], ["O", 0.9797, 0.7093, 0.9516], ["O", 0.3185, 0.2481, 0.8727], ["Y", 0.1364, 0.325, 0.8922], ["Y", 0.8096, 0.3119, 0.9228], ["Y", 0.0007, 0.2038, 0.8222], ["Y", 0.5911, 0.85, 0.7337], ["Y", 0.9522, 0.5361, 0.845], ["Y", 0.7571, 0.7756, 0.8337], ["O", 0.6564, 0.6442, 0.9724], ["O", 0.1178, 0.6255, 0.814], ["Y", 0.4851, 0.5238, 0.7802], ["Y", 0.049, 0.5552, 0.5568], ["O", 0.4338, 0.5704, 0.4959], ["O", 0.8469, 0.4636, 0.6804], ["Y", 0.8118, 0.047, 0.7624], ["O", 0.147, 0.6396, 0.4654], ["O", 0.8498, 0.543, 0.5598], ["O", 0.6893, 0.9106, 0.7921], ["O", 0.7305, 0.98, 0.7065], ["O", 0.847, 0.8959, 0.8802], ["Y", 0.3632, 0.3849, 0.5249], ["O", 0.8011, 0.1469, 0.8255], ["Y", 0.358, 0.0431, 0.5444], ["O", 0.4448, 0.3945, 0.6697], ["O", 0.7192, 0.8737, 0.6323], ["Y", 0.7171, 0.3268, 0.8092]]}, "definitions": "The barrier for holes is the channel's valence edge less the insulator's, and that for electrons is the insulator's conduction edge less the channel's. By our own rule, the glass's valence edge passes over one filled level for every 20 anions, which in oxides usually puts it 0.2 to 0.7 eV under the highest, and with nitrogen can put it further. Its conduction edge passes over up to as many empty levels that are spread over fewer than ten atoms.", "run_times": ["r²SCAN and HSE06 on the channel's crystal in our DFT code (8 atoms): 46 s on 16 vCPUs (Intel Xeon).", "melt, quench and vibrations of the glass with PET-MAD, 6 runs (100 atoms): 794 to 1,457 s each on 4 vCPUs (AMD EPYC, Intel Xeon).", "r²SCAN relaxation of the glass in our DFT code, 6 runs (100 atoms): 71 to 793 s each on 16 vCPUs (AMD EPYC, Intel Xeon).", "levels of the glass in our DFT code, once with HSE06 and twice with dielectric-dependent PBE0, 6 runs (100 atoms): 268 to 374 s each on 16 vCPUs (AMD EPYC, Intel Xeon).", "melt and quench of the insulator on the channel with PET-MAD, 10 runs (225 atoms): 524 to 1,222 s each on 16 vCPUs (AMD EPYC, Intel Xeon).", "r²SCAN relaxation of the stack in our DFT code, 10 runs (225 atoms): 212 to 757 s each on 16 vCPUs (AMD EPYC, Intel Xeon)."]}